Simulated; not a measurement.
{"formula": "Rb2NpSe3", "space_group": "C2/m", "property": "altermagnetism and spin splitting", "method": {"name": "r²SCAN+rVV10", "program": "dft", "known_error": "Its classing of a given order agreed with a second analysis for all 137 antiferromagnets in our tests, so it is as sure as the calculated order and structure."}, "notes": ["These values belong to the calculated collinear order, which may well not be the real one, and another order would have others.", "In the calculated order, spins are opposed in half of the Np–Np pairs at 4.39 Å and in all at 4.43 Å. The real crystal's pattern can be another.", "The values leave out spin–orbit coupling.", "The remaining notes are on the crystal's structure and ground state.", "A partly filled 5f shell has several states in r²SCAN, and a calculation can end in one that is up to 0.1 eV per atom above the lowest, with another gap and another ranking of the magnetic orders.", "The moments on neptunium are the spins alone, without the orbital moment, which opposes the spin and is usually as large or larger. The real moments on neptunium, and their order, may be quite different, or they may vanish.", "r²SCAN puts the filled 5f levels of neptunium too high and the empty ones too low, so the real gap may be much wider than r²SCAN's.", "With spin–orbit coupling a gap in r²SCAN+rVV10 is usually too narrow, so it needn't be nearer the real one than the gap without.", "r²SCAN+rVV10 can choose the wrong magnetic order, or give one to a crystal that really has none."], "caution": "The crystal's structure or ground state is in some doubt; see the notes after the results.", "structure": {"cell": {"a": 7.639, "b": 13.185, "c": 8.265, "beta": 108.09}, "sites": [["Rb", "2a", 0, 0, 0], ["Rb", "2d", 0, 0.5, 0.5], ["Rb", "4g", 0, 0.3495, 0], ["Np", "4h", 0, 0.1681, 0.5], ["Se", "4i", 0.1882, 0, 0.6976], ["Se", "8j", 0.2398, 0.1905, 0.2957]], "relaxed_in": "r²SCAN+rVV10", "starting_structure": "a calculated one from the Alexandria database"}, "values": {"is_altermagnet": false, "largest_spin_moment_within_a_sphere_μB": 3.08}, "ground_state": {"method": "r²SCAN+rVV10", "program": "dft", "energy_above_hull_meV_per_atom": 0, "magnetic_order": "antiferromagnetic"}, "notes_on_the_results": {"notes": ["It isn't an altermagnet, since a translation takes one spin's atoms to the other's, which makes the two spins' bands the same at every k-point. None of the orders that were searched is one.", "The remaining notes are on the crystal's structure and ground state.", "The ground state's band edges weren't searched for again with spin–orbit coupling, so its gap with that may be too wide."]}}